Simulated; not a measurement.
{"formula": "Ba2SiP4", "space_group": "Pnma", "property": "spin–orbit splittings at the band edges", "method": {"name": "r²SCAN with spin–orbit coupling", "program": "dft", "known_error": "In our tests on 11 semiconductors with no atom heavier than tellurium, r²SCAN's split-off energies were typically 5% under the measured ones (in Carrier and Wei, arXiv:cond-mat/0403409), while its gaps are usually too narrow, and its spin splittings have had only one test against measurement (Sakano et al., arXiv:1205.3005)."}, "notes": ["The bands, and so the gap, were made self-consistent with spin–orbit coupling, with no atom moved.", "The crystal has an inversion, which with time reversal keeps every level twofold, so no band's spins are split.", "Coordinates of k are in the reciprocal axes of the conventional cell.", "The remaining notes are on the crystal's structure and ground state.", "The gap in r²SCAN+rVV10 is typically 20 to 30% too narrow, by our tests."], "caution": "The crystal's structure or ground state is in some doubt; see the notes after the results.", "values": {"r²SCAN_gap_without_the_coupling_eV": 1.38, "r²SCAN_gap_with_the_coupling_eV": 1.38, "valence_top_at": "Γ", "conduction_bottom_at": "zone-boundary point k = (0, 0.5, 0.5)", "valence_spin_splitting_meV": 0, "valence_spin_splitting_coefficient_α_eV_Å": 0, "conduction_spin_splitting_meV": 0, "conduction_spin_splitting_coefficient_α_eV_Å": 0}, "structure": {"cell": {"a": 12.391, "b": 14.637, "c": 8.006}, "sites": [["Ba", "4c", 0.0627, 0.25, 0.2306], ["Ba", "4c", 0.2363, 0.25, 0.7252], ["Ba", "8d", 0.1513, 0.513, 0.8829], ["Si", "8d", 0.04, 0.616, 0.3861], ["P", "8d", 0.0204, 0.6738, 0.1282], ["P", "8d", 0.1, 0.0168, 0.2836], ["P", "8d", 0.1263, 0.1002, 0.5072], ["P", "8d", 0.1621, 0.6727, 0.5711]], "relaxed_in": "r²SCAN+rVV10", "starting_structure": "a calculated one from the Open Quantum Materials Database"}, "ground_state": {"method": "r²SCAN+rVV10", "program": "dft", "energy_above_hull_meV_per_atom": 11, "magnetic_order": "none"}, "notes_on_the_results": {"notes": ["Without the coupling, neither edge is a threefold level that lies clear of the other bands, so no split-off energy is given.", "The remaining notes are on the crystal's structure and ground state.", "The crystal lies 11 meV per atom above another structure of this formula, one from our own calculations in space group I-42d."]}, "run_times": {"this_property": ["r²SCAN single point, 2 runs (56 atoms): 13 s (12 k-points) and 22 s (45 k-points) on 16 vCPUs (AMD EPYC).", "r²SCAN single point with band energies, 4 runs (56 atoms, 12 k-points): from 30 s (bands at 17 k-points) to 72 s (bands at 53 k-points) on 16 vCPUs (AMD EPYC), summing to 3.0 min.", "r²SCAN+SOC single point with band energies (56 atoms, 12 k-points, with a search for the band edges over many further k-points): 2.4 min on 16 vCPUs (AMD EPYC).", "Together these used 97 vCPU-minutes."]}}